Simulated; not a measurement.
{"step": "O–H → H on another O, sought towards the channel's middle, in a cell of charge +1", "site": "one of the stack's own O atoms", "place": "1.7 Å into the amorphous SiO₂ from interface 1, amorphous InGaZnO₄ under amorphous SiO₂", "stack": "amorphous SiO₂ on amorphous InGaZnO₄ (model 2)", "series": ["a proton's hop in amorphous SiO₂, towards the channel's middle, in a stack of amorphous SiO₂ on amorphous InGaZnO₄ (model 2), by its depth at interface 1, amorphous InGaZnO₄ under amorphous SiO₂"], "model": "The clean cell has 245 atoms and is 11.0 × 11.0 Å in the plane. It repeats 14 Å of amorphous InGaZnO₄ and 13 Å of amorphous SiO₂, with no vacuum. The periodic stack has 14 Å of amorphous InGaZnO₄ and 13 Å of amorphous SiO₂, with two abrupt interfaces and no hydrogen. Both glasses were melted and quenched together, with walls to keep their cations from mixing, on the learned potential NEP89, and then annealed on the learned potential PET-MAD, while a restraint kept the layers from polarising along the normal. This one was chosen from 8 that r²SCAN relaxed, by their energies, gaps, built-in fields and odd coordinations. r²SCAN aged it by keeping whichever of 280 local disturbances lowered it, and relaxed its atoms and its period at a fixed area. It is one model of many possible local structures.", "method": "Plane-wave PAW DFT in our DFT code, with waves that fade out about a cutoff of 510 eV and end at 561, the one k-point (¼, ¼, ¼) and 0.01 eV of Gaussian smearing. A model of springs sketched routes for this step, with its possible partners and the sides from which they meet. A learned potential followed those, and proposed 4 routes. The meta-GGA r²SCAN took a single point at each one's top, and relaxed the ends of the lowest 2, with all atoms free in a fixed lattice. It ran a climbing-image nudged elastic band of five inner images on 1 of them. The screened hybrid HSE06 then relaxed that route's ends and band again. The values in the double range-separated hybrid HISS are single points on HSE06's structures. A charge's periodic images are removed by this study's own solution of Komsa and Pasquarello's model for layered dielectrics. A band edge is the bulk's in the same functional, lined up by the potential in its layer. Every functional's start, top and end were solved with a search for lower electronic states. This is one step at one site of one model, and another mechanism can be lower. The energies have no vibrations, tunnelling or temperature.", "known_errors": "Against 10 measured activation energies of H₂'s reaction with dangling bonds and of the H's loss, with zero-point terms, HSE06 was 0.35 eV off on average (16% of their size). That missed our marks, but beat predicting no change between like cases. The others' mean misses were: HISS 0.36 eV (17%), r²SCAN 0.39 eV (18%). At the Si and Ge of a channel, its barriers counted from H₂ in the gas were on average 0.33 eV too low (21%), and its energies to free an H atom 0.48 eV too high (18%). Some of the measured barriers count from H₂ dissolved in the oxide, which could move that first error by 0.1 eV (6%) either way. Those are all in Si, SiGe, SiC or SiO₂, and no other material's, passivant's or step's energy was checked. In 162 cases drawn at random, a wider search from another seed found a top over 0.1 eV lower in r²SCAN for 11, by up to 1.05 eV (65% of its barrier). In 124 cases, VASP's r²SCAN barrier on the same structures differed by 0.01 eV on average (0.9%).", "notes": ["In HSE06 and r²SCAN the start lies under 0.03 eV below the top, and so is hardly a minimum."], "conventions": "The reaction energy is the end's less the start's. Each is this route's own local minimum, with the reactants or the products side by side, and their lowest form can lie well under it. Atoms keep their numbers in the clean stack, but for added ones and the site's own H, which follow those, and z runs across the layers. Each near atom is given in one periodic image, so a bond may cross the cell's edge. An IAO charge is an atom's charge in our DFT code's intrinsic atomic orbitals. This thin cell's gap is wider than the bulk's, so it can hold a carrier on atoms that it would leave in a thick layer.", "bonds_in_HSE06": {"broken": ["O204–H246"], "formed": ["O76–H246"]}, "barrier_eV": {"HSE06": 0.0, "HISS": 0.05, "r²SCAN": 0.0}, "reverse_barrier_eV": {"HSE06": 1.18, "HISS": 1.3, "r²SCAN": 1.12}, "reaction_energy_eV": {"HSE06": -1.17, "HISS": -1.25, "r²SCAN": -1.12}, "agreement_of_the_functionals": {"spread_of_the_barrier": "0.05 eV, where HSE06's barrier is 0.00 eV", "all_give_the_reaction_energy_one_sign": true}, "paths": {"HSE06": {"distance_along_it_angstrom": [0.0, 0.41, 0.73, 1.06, 1.36, 1.71, 1.98], "uncorrected_energy_eV": [0.0, 0.01, -0.31, -0.89, -1.07, -1.13, -1.14], "lengths_angstrom": {"O76–H246": [1.9, 1.57, 1.18, 1.0, 0.98, 0.97, 0.97], "O204–H246": [1.0, 1.07, 1.36, 1.71, 1.93, 2.08, 2.14]}}, "r²SCAN": {"distance_along_it_angstrom": [0.0, 0.25, 0.55, 0.88, 1.15, 1.46, 1.8], "uncorrected_energy_eV": [0.0, 0.0, -0.18, -0.8, -0.99, -1.07, -1.09], "lengths_angstrom": {"O76–H246": [1.83, 1.63, 1.26, 1.01, 0.98, 0.98, 0.97], "O204–H246": [1.02, 1.06, 1.29, 1.66, 1.87, 2.04, 2.12]}}}, "hydrogen's_vibrations_in_r²SCAN": {"moving_atoms_with_all_others_held": ["H246"], "harmonic_modes_per_cm": {"start": [810, 1210, 2769], "top": [964, 1155, 2161], "end": [767, 1031, 3476]}, "note": "The top's unstable mode needs atoms that are held here, so it isn't among these, and the top's zero-point term keeps a mode too many.", "zero_point_energy_to_add_eV": {"barrier": {"H": -0.031, "D": -0.022}, "reverse_barrier": {"H": -0.062, "D": -0.044}, "reaction_energy": {"H": 0.03, "D": 0.021}}}, "rates": {"about": "Estimates as (kT/h) exp(−barrier/kT), with any zero-point term above, and with no entropy or tunnelling. They are for atoms that already lie as at that end, so the supply of a reactant isn't in them. A barrier under 0.15 eV has none, nor has a path with no top between its ends, or an end that is held or that lies over a dip. The isotope ratio is from the harmonic partition functions of the modes above. An error of 0.1 eV is a factor of 18 at 125 °C, and of 6 at 400 °C.", "reverse at 125 °C": {"log10_per_second": {"HSE06": -1.2, "HISS": -2.8, "r²SCAN": -0.5}, "spread_in_decades": 2.3, "rate_over_that_with_D_for_every_moving_H": 1.8}, "reverse at 400 °C": {"log10_per_second": {"HSE06": 4.8, "HISS": 3.9, "r²SCAN": 5.2}, "spread_in_decades": 1.3, "rate_over_that_with_D_for_every_moving_H": 1.4}}, "electrons_in_HSE06": {"gap of amorphous InGaZnO₄, eV": 2.62, "start": {"iao_charges": {"H246": 0.42, "O76": -1.15, "O204": -0.76}}, "top": {"iao_charges": {"H246": 0.39, "O76": -1.11, "O204": -0.78}}, "end": {"iao_charges": {"H246": 0.39, "O76": -0.96, "O204": -0.92}}}, "ends_in_HSE06": {"start": [{"atom": "H246", "bonds_angstrom": {"O204": 1.004}}, {"atom": "O76", "bonds_angstrom": {"Zn58": 1.907, "Zn56": 1.936, "In24": 2.152}, "bond_angles_degrees": [98.8, 110.8, 113.0]}, {"atom": "O204", "bonds_angstrom": {"H246": 1.004, "Si164": 1.767, "Si157": 1.792}, "bond_angles_degrees": [101.9, 116.7, 132.5]}], "end": [{"atom": "H246", "bonds_angstrom": {"O76": 0.97}}, {"atom": "O76", "bonds_angstrom": {"H246": 0.97, "Zn58": 1.988, "Zn56": 2.025, "In24": 2.284}, "bond_angles_degrees": [97.8, 103.3, 107.8, 109.9, 114.3, 122.8]}, {"atom": "O204", "bonds_angstrom": {"Si164": 1.647, "Si157": 1.651}, "bond_angles_degrees": [136.3]}]}, "near_atoms_in_HSE06_angstrom": {"start": {"H246": [0.06, -0.05, 0.23], "O204": [-0.39, -0.66, 0.89], "O76": [0.39, 0.44, -1.57], "Si157": [-1.16, -1.88, -0.18], "Si164": [-0.9, 0.07, 2.42], "O233": [0.07, -2.42, -1.06], "O210": [-1.49, 1.41, 1.81], "O186": [-2.27, -1.21, -1.12], "Zn58": [2.12, 1.22, -1.48], "O79": [-2.21, 1.68, -0.82], "O180": [2.81, 0.66, 0.45], "Zn56": [0.3, -1.07, -2.78], "In24": [-0.69, 2.12, -2.38], "Si174": [-2.21, 2.28, 0.67], "O95": [0.28, 0.4, 3.44], "O177": [-1.83, -2.78, 0.95], "O99": [0.94, 3.23, -1.38], "O237": [-1.95, -0.89, 3.12], "O113": [3.62, -0.13, -2.4], "O77": [0.06, 1.17, -4.28], "O122": [-2.45, 1.34, -3.47], "O131": [1.73, -2.01, -3.75]}, "top, those over 0.1 Å from the start": {"H246": [0.0, 0.0, 0.0], "O204": [-0.41, -0.59, 0.79], "O76": [0.36, 0.43, -1.47]}, "end, those over 0.1 Å from the start": {"H246": [0.22, 0.22, -0.76], "O204": [-0.46, -0.77, 1.0], "O76": [0.48, 0.42, -1.68], "Si157": [-1.17, -1.8, -0.08], "Zn58": [2.26, 1.29, -1.49], "O79": [-2.07, 1.68, -0.84], "Zn56": [0.2, -1.27, -2.76], "In24": [-0.68, 2.23, -2.45], "O177": [-1.98, -2.83, 0.84], "O99": [1.0, 3.15, -1.36], "O237": [-2.02, -0.85, 3.2]}}, "run_times": ["r²SCAN relaxation in our DFT code (245 atoms): 64 s on 16 vCPUs (AMD EPYC).", "r²SCAN single point with a search for lower states in our DFT code, 4 runs (245 to 246 atoms): 119 to 232 s each on 16 vCPUs (AMD EPYC, Intel Xeon).", "sketches of the reaction's routes from a model of springs: 4 s on 2 vCPUs (AMD EPYC).", "searches for saddles and their ends with a learned potential, and not DFT (246 atoms): 34 s on one shared H100.", "r²SCAN single point in our DFT code, 4 runs (246 atoms): 49 to 60 s each on 16 vCPUs (AMD EPYC).", "r²SCAN relaxation of a reaction's end in our DFT code, 4 runs (246 atoms): 93 to 342 s each on 16 vCPUs (AMD EPYC, Intel Xeon).", "r²SCAN elastic band in our DFT code (246 atoms): 1,015 s on 16 vCPUs (AMD EPYC).", "HSE06 relaxation in our DFT code (245 atoms): 499 s on 16 vCPUs (AMD EPYC).", "HSE06 single point with a search for lower states in our DFT code, 4 runs (245 to 246 atoms): 36 to 48 s each on one H200.", "HSE06 relaxation of a reaction's end in our DFT code, 2 runs (246 atoms): 21 to 25 s each on one H200.", "HSE06 elastic band in our DFT code (246 atoms): 98 s on one H200.", "HISS single point with a search for lower states in our DFT code, 4 runs (245 to 246 atoms): 50 to 74 s each on one H200.", "r²SCAN displacements of hydrogen in our DFT code, 3 runs (246 atoms): 169 to 357 s each on 16 vCPUs (AMD EPYC)."]}